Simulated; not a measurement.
{"formula": "Ba2Sr3InGa5", "space_group": "P-6m2", "property": "Bader charges", "method": {"name": "r²SCAN, with Bader's analysis of the density", "program": "our DFT code", "known_error": "In our tests on over 100 crystals, our DFT code's and VASP's mean charges of an element differed by 0.01 e in the median, and by about 0.3 e at most, in perchlorates, where our DFT code's match a calculation with all the electrons."}, "notes": ["Sites are numbered by element in the order of the structure's list, and are given only where an element's atoms differ by 0.05 e or more.", "A Bader charge is not an oxidation state: in a salt it's usually smaller, and in an alloy it also counts how the atoms share the space.", "Our own script averages the atoms' charges, and gives any maximum of the density on a bond between two like atoms of a non-metal or metalloid to those atoms.", "Electrons between the atoms, as in an electride, count as an atom's unless the density has a maximum there."], "structure": {"cell": {"a": 5.891, "c": 10.755}, "sites": [["Ba", "2g", 0, 0, 0.2015], ["Sr", "1c", "1/3", "2/3", 0], ["Sr", "2i", "2/3", "1/3", 0.333], ["In", "1e", "2/3", "1/3", 0], ["Ga", "2h", "1/3", "2/3", 0.3195], ["Ga", "3k", 0.1549, 0.8451, 0.5]], "relaxed_in": "r²SCAN", "starting_structure": "a calculated one from the Open Quantum Materials Database"}, "values": {"mean_charges_e": {"Ba": 1.05, "Sr": 1.26, "In": -2.2, "Ga": -0.74}, "charges_of_unlike_sites_e": {"Ga1": -0.95, "Ga2": -0.6}, "mean_basin_volumes_Å3": {"Ba": 31.6, "Sr": 21.9, "In": 59.4, "Ga": 27.0}}, "ground_state": {"method": "r²SCAN", "program": "our DFT code", "energy_above_hull_meV_per_atom": 38, "magnetic_order": "none"}, "run_times": {"this_property": ["Our DFT code, r²SCAN single point with Bader charges (11 atoms, 405 k-points, spin-polarised): 99 s on 16 vCPUs (AMD EPYC)."]}}